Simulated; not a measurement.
{"fragment": "Si(CH3)3(OC(CF3)(CHC(CF3)(O)))", "formula": "SiC8H10O2F6", "face": "Ru(0001)", "about": "Part of a network of reactions for the thermal atomic layer deposition of Ru on itself. The slab was cut from the crystal at rev-vdW-DF2's lattice (a = 2.711, c = 4.276 Å), and is 6.4 Å thick, with its lowest 50% of atoms held. In rev-vdW-DF2's tests of this slab with Cl, CO and an adatom, a finer k-mesh than the energies' moved an energy of adsorption by up to 0.01 eV (0.5%), a wider cell (where the site was the same) by 0.01 eV (0.6%), and more held layers by 0.07 eV (3.3%), where the percentages are of those energies' mean size.", "method": "Plane-wave PAW DFT. rev-vdW-DF2 made the structures and vibrations, from starts that learned potentials proposed, and r²SCAN+rVV10, optB88-vdW and RPBE are single points on those structures. optB88-vdW is close kin to rev-vdW-DF2, so their agreement shows little, and RPBE has no dispersion, so it binds large fragments too weakly. A star marks what is adsorbed. Each fragment is alone in its cell on a clean face, where a film that grows is crowded and rough. Energies are electronic, with no zero-point energy unless they say so. The slab is Ru100, with its lowest 50 atoms held, in a cell of 1.59 nm² by 25 Å, with a dipole correction. Its k-mesh is 2×2 shifted for structures and 3×3 shifted for energies, which are extrapolated from a Gaussian smearing of 0.2 eV. Each energy had a search for lower electronic states. rev-vdW-DF2's also tested for a magnet, and the other methods have spin only where it found one. Free molecules and solids were relaxed in rev-vdW-DF2 too, in cells and meshes of their own, and each method has one cutoff for them and the slab. Atoms count as bonded within 1.22 times the sum of their covalent radii plus 0.1 Å, and hollows of different stacking aren't told apart. Wavenumbers are with the slab held still, so by the reduced mass the stretch of a bond to one of its atoms is too low, by up to about half where that atom is much the lighter.", "search": "The learned potential PET-MAD relaxed 112 starts, which were made by bringing the free molecule down onto the face, so a form that lies behind a barrier isn't among them. It then tried 96 changes to the lowest. Another learned potential relaxed 144 more starts. DFT relaxed 3 of the proposed structures.", "known_errors": ["Against 9 binding energies of H, O and small molecules on Ru, Rh and Ir, derived from measurements, the mean absolute error was 0.33 eV (29% of the mean size) in rev-vdW-DF2, 0.49 (43%) in r²SCAN+rVV10, 0.33 (29%) in optB88-vdW and 0.29 (25%) in RPBE. In rev-vdW-DF2, all of them were too strong. RPBE's error is mostly that of NH₃ and two alkanes, which it binds too weakly or not at all. In rev-vdW-DF2, 7 differences between them of over 0.2 eV (0.61 on average) were 25% off, and 100% had the right sign. So rev-vdW-DF2 missed our pass mark (0.2 eV and 25%, with differences under 50% off and 85% right in sign). Trends between faces are barely tested. No measured case had a halogen, a precursor or a large ligand, or was on Mo or a compound.", "A random 75 early fragments were searched again, about three times as hard and from another seed. In rev-vdW-DF2 that found a state over 0.1 eV lower (3% of a mean formation energy) in 6 of them, by at most 0.8 eV. The larger ones among them had had about 50 to 65 starts on PET-MAD, where later ones have 112."], "adsorption_energy_eV": {"reaction": "Si(CH3)3(OC(CF3)(CHC(CF3)(O)))(g) → Si(CH3)3(OC(CF3)(CHC(CF3)(O)))*", "rev-vdW-DF2": -2.79, "r²SCAN+rVV10": -3.53, "optB88-vdW": -2.83, "RPBE": 0.2, "range": "3.73 eV, 160% of their mean size (0.74 eV without RPBE)", "signs": "differ, but only by RPBE's"}, "formation_energy_eV": {"reaction": "8 CH4(g) + SiH4(g) + 2 H2O(g) + 6 HF(g) → Si(CH3)3(OC(CF3)(CHC(CF3)(O)))* + 18 H2(g)", "rev-vdW-DF2": 7.11, "r²SCAN+rVV10": 7.19, "optB88-vdW": 6.74, "RPBE": 12.3, "range": "5.56 eV, 67% of their mean size (0.45 eV without RPBE)", "signs": "agree"}, "desorption": {"about": "Whole, by detailed balance with an ideal gas, assuming that every collision sticks with no barrier, on 15 sites a nm². It may react sooner. The adsorbate's atoms vibrate harmonically on a rigid slab, with imaginary modes and those under 50 cm⁻¹ raised to that, which understates the entropy of what is loosely bound.", "°C": [200, 300, 400], "rev-vdW-DF2_zero_point_change_on_adsorbing_eV": -0.07, "free_energy_of_adsorption_at_10_Pa_eV": {"rev-vdW-DF2": [-1.2, -0.86, -0.52], "r²SCAN+rVV10": [-1.94, -1.6, -1.26], "optB88-vdW": [-1.24, -0.9, -0.56]}, "log10_rate_constant_per_s": {"rev-vdW-DF2": [-9.1, -3.9, -0.3], "r²SCAN+rVV10": [-17.0, -10.4, -5.8], "optB88-vdW": [-9.5, -4.3, -0.6], "range": [7.9, 6.5, 5.5]}, "unbound_at_this_structure_or_too_weakly_bound_for_a_rate_in": ["RPBE"]}, "in_rev-vdW-DF2": {"bonded": "O to 1 Ru; C to 1 Ru (×3); O to 2 Ru", "bonds_to_the_slab_Å": {"O14–Ru(s)": [2.35], "C15–Ru(s)": [2.13], "C16–Ru(s)": [2.36], "C18–Ru(s)": [2.15], "O19–Ru(s)": [2.14, 2.35]}, "own_bonds_Å": {"C1–Si5": 1.87, "Si5–C6": 1.86, "Si5–C10": 1.86, "Si5–O14": 1.74, "O14–C15": 1.42, "C15–C16": 1.46, "C16–C18": 1.47, "C18–O19": 1.39, "C18–C20": 1.53, "C20–F21": 1.36, "C20–F22": 1.36, "C20–F23": 1.36, "C15–C24": 1.52, "C24–F25": 1.37, "C24–F26": 1.35, "C24–F27": 1.37}, "bader_charge_e": -1.04, "bader_charges_e": {"C1": -0.77, "Si5": 2.88, "C6": -0.75, "C10": -0.75, "O14": -1.3, "C15": 0.39, "C16": -0.12, "C18": 0.44, "O19": -0.99, "C20": 1.71, "F21": -0.62, "F22": -0.64, "F23": -0.65, "C24": 1.7, "F25": -0.62, "F26": -0.65, "F27": -0.64}, "work_function_eV": {"clean": 5.29, "with_it": 4.7}, "d_band_centre_of_the_bonded_atoms_when_clean_eV": -1.46, "largest_move_of_a_slab_atom_Å": 0.1, "wavenumbers_cm-1": "37 51 53 60 68 79 83 90 103 110 134 143 150 163 171 177 201 218 221 228 233 246 262 299 306 314 361 378 426 451 488 508 526 545 590 603 640 652 658 680 680 691 722 729 760 763 787 815 841 856 882 947 962 1017 1039 1075 1078 1146 1148 1160 1197 1228 1246 1252 1359 1382 1396 1403 1405 1410 1421 2585 2886 2931 2951 2997 3000 3025 3029 3053 3063", "poses_and_their_eV_above_it_on_the_structures_mesh": [["O to 1 Ru; C to 1 Ru (×3); O to 2 Ru", 0.0], ["O to 1 Ru (×2); C to 1 Ru (×3)", 0.18]], "structure_Å": "C1 0.00 0.00 2.70; H2 -0.65 0.78 2.26; H3 0.71 0.51 3.37; H4 0.65 -0.53 1.95; Si5 -1.08 -1.28 3.54; C6 -0.09 -2.75 4.10; H7 -0.71 -3.51 4.59; H8 0.69 -2.43 4.81; H9 0.41 -3.22 3.24; C10 -2.06 -0.43 4.87; H11 -1.36 -0.16 5.67; H12 -2.85 -1.05 5.31; H13 -2.51 0.50 4.49; O14 -2.07 -1.81 2.21; C15 -3.43 -2.20 2.13; C16 -4.54 -1.26 2.12; H17 -5.45 -1.67 2.55; C18 -4.58 0.21 2.01; O19 -3.41 0.92 1.80; C20 -5.48 0.87 3.06; F21 -4.90 0.85 4.29; F22 -6.67 0.24 3.18; F23 -5.73 2.18 2.78; C24 -3.65 -3.44 2.99; F25 -3.42 -3.18 4.32; F26 -4.90 -3.93 2.92; F27 -2.78 -4.44 2.67; Ru(s) -1.31 -2.28 0.04; Ru(s) -4.01 -2.33 0.09; Ru(s) -5.40 0.03 0.03; Ru(s) -2.67 0.12 -0.04; Ru(s) -3.99 2.37 0.04"}, "run_times": ["a search for a fragment's poses with the learned potential PET-MAD (127 atoms): 1,736 s on 16 vCPUs (Intel Xeon).", "relaxations with a learned potential, and not DFT (127 atoms): 46 s on one shared H100.", "rev-vdW-DF2 relaxation of a slab, 4 runs (100 to 127 atoms): 82 to 564 s each on 16 vCPUs (AMD EPYC, Intel Xeon).", "rev-vdW-DF2 single point on a slab, with a search for lower electronic states, 3 runs (100 to 127 atoms): 47 to 1,012 s each on 16 vCPUs (AMD EPYC).", "r²SCAN+rVV10 single point on a slab, with a search for lower electronic states, 2 runs (100 to 127 atoms): 266 to 1,147 s each on 16 vCPUs (AMD EPYC, Intel Xeon).", "optB88-vdW single point on a slab, with a search for lower electronic states, 2 runs (100 to 127 atoms): 78 to 157 s each on 16 vCPUs (AMD EPYC).", "RPBE single point on a slab, with a search for lower electronic states, 2 runs (100 to 127 atoms): 54 to 96 s each on 16 vCPUs (AMD EPYC).", "rev-vdW-DF2 force constants of an adsorbate by finite differences in the DFT code, 5 runs (127 atoms): 1,364 to 3,113 s each on 16 vCPUs (AMD EPYC, Intel Xeon)."]}